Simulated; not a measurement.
{"formula": "CaIrGa4", "space_group": "Cmcm", "property": "Mössbauer parameters", "of": {"nucleus": "193Ir"}, "method": {"name": "r²SCAN", "program": "dft", "known_error": "These runs use's own PAW data, which differ from the ground state's."}, "notes": ["Spin–orbit coupling is left out, which can move the gradients at and beside Ir. In our tests it moved some heavy elements' by next to nothing, and Bi's in Bi₂Se₃ by over half."], "values": {"sites": {"Ir": {"isomer_shift_mm_per_s": 0.62, "quadrupole_splitting_mm_per_s": 1.95, "Vzz_1e21_V_per_m2": 11.5, "asymmetry": 0.78, "Vzz_axis": "along c"}}}, "structure": {"cell": {"a": 4.198, "b": 15.645, "c": 6.679}, "sites": [["Ca", "4c", 0, 0.3746, 0.25], ["Ir", "4c", 0, 0.7212, 0.25], ["Ga", "4a", 0, 0, 0], ["Ga", "4c", 0, 0.5638, 0.25], ["Ga", "8f", 0, 0.1815, 0.0493]], "relaxed_in": "r²SCAN", "starting_structure": "a calculated one from the Alexandria database"}, "ground_state": {"method": "r²SCAN", "program": "dft", "energy_above_hull_meV_per_atom": 76, "magnetic_order": "none"}, "notes_on_the_results": {"notes": ["The parameters are for atoms at rest. Velocities are for the γ ray of 73 keV. The splitting has the sign of eQVzz, for the ground level's tabulated quadrupole moment Q of +751 mb (Stone, IAEA, INDC(NDS)-0833, 2021).", "By Löwdin's projections in the DFT code, Ir's d orbitals hold 8.15 electrons, and dxy + dx²−y² − (dxz + dyz)/2 − dz² is −0.02, with z along the axis of Vzz. These counts move charge from anions to cations, so they compare only between sites with like neighbours, and to about 0.03 electron. A positive imbalance makes Vzz more positive, but uneven p orbitals, which aren't counted, often outweigh it.", "The isomer shift is against Ir metal, from the density at the nucleus by a straight line that is fitted to the measured shifts of 7 sites. So few sites make the known error itself unsure, and five of them are complex ions, which we calculated in salts of our own choice.", "The remaining notes are on the crystal's structure and ground state.", "Another structure of this formula, one built by analogy with a form of CaIrIn₄, in space group Pmma, lies 34 meV per atom below the crystal."]}, "run_times": {"this_property": ["r²SCAN single point with electric field gradients (12 atoms, 800 k-points): 52 s on 4 vCPUs (Intel Xeon).", "r²SCAN single point with electric field gradients on a coarser k-mesh as a check (12 atoms, 384 k-points): 33 s on 4 vCPUs (Intel Xeon).", "r²SCAN single point (12 atoms, 384 k-points): 93 s on 4 vCPUs (Intel Xeon).", "Together these used 12 vCPU-minutes."]}}